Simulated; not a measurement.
{"formula": "Tl2Mn(H2P2O7)2·2H2O", "space_group": "P-1", "property": "infrared spectrum", "method": {"name": "r²SCAN+U (U = 1.7 eV on Mn), from the harmonic vibrations at Γ and the Born charges, with those charges from Berry phases, and with the electronic permittivity in HSE06", "program": "dft", "known_error": "In our tests of r²SCAN on 200 measured infrared and Raman lines of 41 crystals, half of the frequencies were within 1.6% and nine in ten within 7%, soft ones worst, but no intensity was compared with a measurement; none of those tests was on a magnet."}, "notes": ["In our tests HSE06's electronic permittivity was 5% below the measured one in MnO, and 7 to 25% below PBEsol+U's in four oxides.", "By symmetry, the optical modes are 45Ag, seen in Raman spectra alone; and 45Au, seen in infrared spectra alone.", "Only a few kinds of bond are examined in naming a mode's motion, so it may also stretch others.", "The lines are at their harmonic, transverse frequencies. Stability away from Γ wasn't calculated. Intensities are areas, averaged over directions and for a mole of the formula as it's written. A relative one has the largest as 100, and is null where symmetry forbids the line. Only the main shares of the kinetic energy are given.", "The values leave out spin–orbit coupling.", "The remaining notes are on the crystal's structure and ground state.", "In our tests on oxides of divalent Mn or Ni, the gap in r²SCAN with a U was mostly too narrow, by up to 1.8 eV.", "With spin–orbit coupling a gap in r²SCAN+U is usually too narrow, so it needn't be nearer the real one than the gap without.", "r²SCAN+U can choose the wrong magnetic order, or give one to a crystal that really has none."], "caution": "Some of these results are doubtful; see the notes after them.", "values": {"infrared_active_lines": 45, "strongest_line_cm-1": 2604, "its_intensity_km_per_mol": 8988, "total_intensity_km_per_mol": 37428, "highest_polar_longitudinal_frequency_cm-1": 3441, "lines": [{"frequency_cm-1": 29, "symmetry": "Ag", "relative_intensity": null, "raman_active": true, "kinetic_energy": "Tl 98%"}, {"frequency_cm-1": 36, "symmetry": "Ag", "relative_intensity": null, "raman_active": true, "kinetic_energy": "Tl 97%"}, {"frequency_cm-1": 38, "symmetry": "Au", "relative_intensity": 0, "raman_active": false, "kinetic_energy": "Tl 51%, O 28%"}, {"frequency_cm-1": 45, "symmetry": "Ag", "relative_intensity": null, "raman_active": true, "kinetic_energy": "Tl 98%"}, {"frequency_cm-1": 47, "symmetry": "Au", "relative_intensity": 0, "raman_active": false, "kinetic_energy": "Tl 46%, O 33%"}, {"frequency_cm-1": 54, "symmetry": "Ag", "relative_intensity": null, "raman_active": true, "kinetic_energy": "O 67%, P 30%", "motion": "shifts H₂P₂O₇ groups"}, {"frequency_cm-1": 55, "symmetry": "Au", "relative_intensity": 1, "raman_active": false, "kinetic_energy": "Tl 48%, O 35%, P 16%"}, {"frequency_cm-1": 77, "symmetry": "Au", "relative_intensity": 0, "raman_active": false, "kinetic_energy": "O 70%, Mn 19%", "motion": "turns H₂P₂O₇ groups"}, {"frequency_cm-1": 83, "symmetry": "Ag", "relative_intensity": null, "raman_active": true, "kinetic_energy": "O 81%, P 16%"}, {"frequency_cm-1": 83, "symmetry": "Au", "relative_intensity": 0, "raman_active": false, "kinetic_energy": "O 92%", "motion": "bends H₂P₂O₇ groups"}, {"frequency_cm-1": 91, "symmetry": "Ag", "relative_intensity": null, "raman_active": true, "kinetic_energy": "O 84%", "motion": "bends H₂P₂O₇ groups"}, {"frequency_cm-1": 105, "symmetry": "Ag", "relative_intensity": null, "raman_active": true, "kinetic_energy": "O 72%, P 26%", "motion": "shifts H₂P₂O₇ groups"}, {"frequency_cm-1": 113, "symmetry": "Ag", "relative_intensity": null, "raman_active": true, "kinetic_energy": "O 76%, P 22%"}, {"frequency_cm-1": 124, "symmetry": "Au", "relative_intensity": 0, "raman_active": false, "kinetic_energy": "O 61%, Mn 19%, P 18%", "motion": "turns H₂P₂O₇ groups"}, {"frequency_cm-1": 136, "symmetry": "Ag", "relative_intensity": null, "raman_active": true, "kinetic_energy": "O 82%, P 15%", "motion": "bends H₂P₂O₇ groups"}, {"frequency_cm-1": 136, "symmetry": "Au", "relative_intensity": 0, "raman_active": false, "kinetic_energy": "O 68%, Mn 24%"}, {"frequency_cm-1": 140, "symmetry": "Au", "relative_intensity": 0, "raman_active": false, "kinetic_energy": "O 64%, Mn 20%"}, {"frequency_cm-1": 144, "symmetry": "Ag", "relative_intensity": null, "raman_active": true, "kinetic_energy": "O 93%", "motion": "shifts H₂O groups"}, {"frequency_cm-1": 153, "symmetry": "Au", "relative_intensity": 0, "raman_active": false, "kinetic_energy": "O 66%, Mn 25%"}, {"frequency_cm-1": 165, "symmetry": "Ag", "relative_intensity": null, "raman_active": true, "kinetic_energy": "O 86%"}, {"frequency_cm-1": 169, "symmetry": "Au", "relative_intensity": 2, "raman_active": false, "kinetic_energy": "O 70%, Mn 23%"}, {"frequency_cm-1": 194, "symmetry": "Ag", "relative_intensity": null, "raman_active": true, "kinetic_energy": "O 80%, P 17%", "motion": "turns H₂P₂O₇ groups"}, {"frequency_cm-1": 205, "symmetry": "Au", "relative_intensity": 2, "raman_active": false, "kinetic_energy": "O 89%", "motion": "bends H₂P₂O₇ groups"}, {"frequency_cm-1": 215, "symmetry": "Au", "relative_intensity": 0, "raman_active": false, "kinetic_energy": "O 48%, Mn 43%"}, {"frequency_cm-1": 228, "symmetry": "Ag", "relative_intensity": null, "raman_active": true, "kinetic_energy": "O 87%", "motion": "bends H₂P₂O₇ groups"}, {"frequency_cm-1": 235, "symmetry": "Ag", "relative_intensity": null, "raman_active": true, "kinetic_energy": "O 87%", "motion": "shifts H₂O groups"}, {"frequency_cm-1": 248, "symmetry": "Au", "relative_intensity": 0, "raman_active": false, "kinetic_energy": "O 54%, Mn 31%"}, {"frequency_cm-1": 257, "symmetry": "Au", "relative_intensity": 2, "raman_active": false, "kinetic_energy": "O 74%, Mn 17%"}, {"frequency_cm-1": 296, "symmetry": "Ag", "relative_intensity": null, "raman_active": true, "kinetic_energy": "O 95%", "motion": "bends H₂P₂O₇ groups"}, {"frequency_cm-1": 305, "symmetry": "Ag", "relative_intensity": null, "raman_active": true, "kinetic_energy": "O 92%", "motion": "bends H₂P₂O₇ groups"}, {"frequency_cm-1": 309, "symmetry": "Au", "relative_intensity": 0, "raman_active": false, "kinetic_energy": "O 84%", "motion": "bends H₂P₂O₇ groups"}, {"frequency_cm-1": 323, "symmetry": "Au", "relative_intensity": 4, "raman_active": false, "kinetic_energy": "O 82%", "motion": "bends H₂P₂O₇ groups"}, {"frequency_cm-1": 338, "symmetry": "Ag", "relative_intensity": null, "raman_active": true, "kinetic_energy": "O 90%"}, {"frequency_cm-1": 345, "symmetry": "Au", "relative_intensity": 0, "raman_active": false, "kinetic_energy": "O 73%, Mn 18%", "motion": "shifts H₂O groups"}, {"frequency_cm-1": 375, "symmetry": "Au", "relative_intensity": 2, "raman_active": false, "kinetic_energy": "O 86%", "motion": "bends H₂P₂O₇ groups"}, {"frequency_cm-1": 380, "symmetry": "Ag", "relative_intensity": null, "raman_active": true, "kinetic_energy": "O 82%", "motion": "bends H₂P₂O₇ groups"}, {"frequency_cm-1": 405, "symmetry": "Ag", "relative_intensity": null, "raman_active": true, "kinetic_energy": "O 92%", "motion": "bends H₂P₂O₇ groups"}, {"frequency_cm-1": 407, "symmetry": "Au", "relative_intensity": 1, "raman_active": false, "kinetic_energy": "O 89%", "motion": "bends H₂P₂O₇ groups"}, {"frequency_cm-1": 450, "symmetry": "Au", "relative_intensity": 2, "raman_active": false, "kinetic_energy": "O 84%", "motion": "bends H₂P₂O₇ groups"}, {"frequency_cm-1": 451, "symmetry": "Ag", "relative_intensity": null, "raman_active": true, "kinetic_energy": "O 69%, P 28%", "motion": "bends H₂P₂O₇ groups"}, {"frequency_cm-1": 467, "symmetry": "Ag", "relative_intensity": null, "raman_active": true, "kinetic_energy": "O 85%", "motion": "bends H₂P₂O₇ groups"}, {"frequency_cm-1": 470, "symmetry": "Au", "relative_intensity": 7, "raman_active": false, "kinetic_energy": "O 70%, P 26%", "motion": "bends H₂P₂O₇ groups"}, {"frequency_cm-1": 498, "symmetry": "Ag", "relative_intensity": null, "raman_active": true, "kinetic_energy": "O 80%, P 17%", "motion": "bends H₂P₂O₇ groups"}, {"frequency_cm-1": 503, "symmetry": "Au", "relative_intensity": 2, "raman_active": false, "kinetic_energy": "O 77%, P 21%", "motion": "bends H₂P₂O₇ groups"}, {"frequency_cm-1": 522, "symmetry": "Au", "relative_intensity": 6, "raman_active": false, "kinetic_energy": "O 70%, P 28%", "motion": "bends H₂P₂O₇ groups"}, {"frequency_cm-1": 527, "symmetry": "Ag", "relative_intensity": null, "raman_active": true, "kinetic_energy": "O 67%, P 30%", "motion": "bends H₂P₂O₇ groups"}, {"frequency_cm-1": 545, "symmetry": "Ag", "relative_intensity": null, "raman_active": true, "kinetic_energy": "O 76%, P 21%", "motion": "bends H₂P₂O₇ groups"}, {"frequency_cm-1": 559, "symmetry": "Au", "relative_intensity": 3, "raman_active": false, "kinetic_energy": "O 72%, P 24%", "motion": "bends H₂P₂O₇ groups"}, {"frequency_cm-1": 575, "symmetry": "Au", "relative_intensity": 1, "raman_active": false, "kinetic_energy": "O 76%, P 21%", "motion": "bends H₂P₂O₇ groups"}, {"frequency_cm-1": 577, "symmetry": "Ag", "relative_intensity": null, "raman_active": true, "kinetic_energy": "O 74%, P 24%", "motion": "bends H₂P₂O₇ groups"}, {"frequency_cm-1": 669, "symmetry": "Au", "relative_intensity": 3, "raman_active": false, "kinetic_energy": "H 92%", "motion": "turns H₂O groups"}, {"frequency_cm-1": 669, "symmetry": "Ag", "relative_intensity": null, "raman_active": true, "kinetic_energy": "H 93%", "motion": "turns H₂O groups"}, {"frequency_cm-1": 718, "symmetry": "Au", "relative_intensity": 3, "raman_active": false, "kinetic_energy": "O 48%, P 41%", "motion": "stretches P–O"}, {"frequency_cm-1": 718, "symmetry": "Ag", "relative_intensity": null, "raman_active": true, "kinetic_energy": "O 45%, P 38%, H 17%", "motion": "stretches P–O"}, {"frequency_cm-1": 780, "symmetry": "Au", "relative_intensity": 6, "raman_active": false, "kinetic_energy": "H 90%", "motion": "turns H₂O groups"}, {"frequency_cm-1": 791, "symmetry": "Ag", "relative_intensity": null, "raman_active": true, "kinetic_energy": "H 80%, O 16%", "motion": "turns H₂O groups"}, {"frequency_cm-1": 805, "symmetry": "Ag", "relative_intensity": null, "raman_active": true, "kinetic_energy": "H 95%", "motion": "turns H₂O groups"}, {"frequency_cm-1": 811, "symmetry": "Au", "relative_intensity": 0, "raman_active": false, "kinetic_energy": "H 92%", "motion": "turns H₂O groups"}, {"frequency_cm-1": 894, "symmetry": "Ag", "relative_intensity": null, "raman_active": true, "kinetic_energy": "O 67%, P 20%", "motion": "stretches P–O antisymmetrically"}, {"frequency_cm-1": 898, "symmetry": "Au", "relative_intensity": 2, "raman_active": false, "kinetic_energy": "H 94%", "motion": "bends H₂P₂O₇ groups"}, {"frequency_cm-1": 910, "symmetry": "Au", "relative_intensity": 24, "raman_active": false, "kinetic_energy": "O 73%, P 21%", "motion": "stretches P–O antisymmetrically"}, {"frequency_cm-1": 917, "symmetry": "Ag", "relative_intensity": null, "raman_active": true, "kinetic_energy": "H 79%, O 18%", "motion": "bends H₂P₂O₇ groups"}, {"frequency_cm-1": 942, "symmetry": "Au", "relative_intensity": 4, "raman_active": false, "kinetic_energy": "H 65%, O 28%", "motion": "bends H₂P₂O₇ groups"}, {"frequency_cm-1": 957, "symmetry": "Ag", "relative_intensity": null, "raman_active": true, "kinetic_energy": "O 78%", "motion": "stretches P–O"}, {"frequency_cm-1": 964, "symmetry": "Ag", "relative_intensity": null, "raman_active": true, "kinetic_energy": "H 78%, O 17%", "motion": "bends H₂P₂O₇ groups"}, {"frequency_cm-1": 965, "symmetry": "Au", "relative_intensity": 12, "raman_active": false, "kinetic_energy": "O 59%, H 27%", "motion": "stretches P–O"}, {"frequency_cm-1": 979, "symmetry": "Au", "relative_intensity": 4, "raman_active": false, "kinetic_energy": "O 78%, P 20%", "motion": "stretches P–O"}, {"frequency_cm-1": 989, "symmetry": "Ag", "relative_intensity": null, "raman_active": true, "kinetic_energy": "O 64%, P 27%", "motion": "stretches P–O"}, {"frequency_cm-1": 1063, "symmetry": "Ag", "relative_intensity": null, "raman_active": true, "kinetic_energy": "O 68%, P 30%", "motion": "stretches P–O symmetrically"}, {"frequency_cm-1": 1070, "symmetry": "Au", "relative_intensity": 22, "raman_active": false, "kinetic_energy": "O 65%, P 33%", "motion": "stretches P–O"}, {"frequency_cm-1": 1089, "symmetry": "Au", "relative_intensity": 6, "raman_active": false, "kinetic_energy": "O 66%, P 33%", "motion": "stretches P–O symmetrically"}, {"frequency_cm-1": 1095, "symmetry": "Ag", "relative_intensity": null, "raman_active": true, "kinetic_energy": "O 61%, P 37%", "motion": "stretches P–O"}, {"frequency_cm-1": 1153, "symmetry": "Au", "relative_intensity": 17, "raman_active": false, "kinetic_energy": "O 55%, P 42%", "motion": "stretches P–O antisymmetrically"}, {"frequency_cm-1": 1158, "symmetry": "Ag", "relative_intensity": null, "raman_active": true, "kinetic_energy": "O 56%, P 42%", "motion": "stretches P–O antisymmetrically"}, {"frequency_cm-1": 1174, "symmetry": "Au", "relative_intensity": 22, "raman_active": false, "kinetic_energy": "O 54%, P 43%", "motion": "stretches P–O antisymmetrically"}, {"frequency_cm-1": 1189, "symmetry": "Ag", "relative_intensity": null, "raman_active": true, "kinetic_energy": "O 53%, P 43%", "motion": "stretches P–O antisymmetrically"}, {"frequency_cm-1": 1288, "symmetry": "Ag", "relative_intensity": null, "raman_active": true, "kinetic_energy": "H 92%", "motion": "bends H₂P₂O₇ groups"}, {"frequency_cm-1": 1292, "symmetry": "Au", "relative_intensity": 4, "raman_active": false, "kinetic_energy": "H 93%", "motion": "bends H₂P₂O₇ groups"}, {"frequency_cm-1": 1354, "symmetry": "Ag", "relative_intensity": null, "raman_active": true, "kinetic_energy": "H 92%", "motion": "bends H₂P₂O₇ groups"}, {"frequency_cm-1": 1354, "symmetry": "Au", "relative_intensity": 6, "raman_active": false, "kinetic_energy": "H 91%", "motion": "bends H₂P₂O₇ groups"}, {"frequency_cm-1": 1664, "symmetry": "Au", "relative_intensity": 2, "raman_active": false, "kinetic_energy": "H 94%", "motion": "bends H₂O groups"}, {"frequency_cm-1": 1667, "symmetry": "Ag", "relative_intensity": null, "raman_active": true, "kinetic_energy": "H 94%", "motion": "bends H₂O groups"}, {"frequency_cm-1": 2530, "symmetry": "Ag", "relative_intensity": null, "raman_active": true, "kinetic_energy": "H 92%", "motion": "stretches O–H"}, {"frequency_cm-1": 2588, "symmetry": "Au", "relative_intensity": 68, "raman_active": false, "kinetic_energy": "H 92%", "motion": "stretches O–H"}, {"frequency_cm-1": 2604, "symmetry": "Au", "relative_intensity": 100, "raman_active": false, "kinetic_energy": "H 92%", "motion": "stretches O–H"}, {"frequency_cm-1": 2623, "symmetry": "Ag", "relative_intensity": null, "raman_active": true, "kinetic_energy": "H 92%", "motion": "stretches O–H"}, {"frequency_cm-1": 3370, "symmetry": "Ag", "relative_intensity": null, "raman_active": true, "kinetic_energy": "H 96%", "motion": "stretches O–H"}, {"frequency_cm-1": 3371, "symmetry": "Au", "relative_intensity": 28, "raman_active": false, "kinetic_energy": "H 96%", "motion": "stretches O–H symmetrically"}, {"frequency_cm-1": 3409, "symmetry": "Ag", "relative_intensity": null, "raman_active": true, "kinetic_energy": "H 92%", "motion": "stretches O–H antisymmetrically"}, {"frequency_cm-1": 3410, "symmetry": "Au", "relative_intensity": 43, "raman_active": false, "kinetic_energy": "H 92%", "motion": "stretches O–H antisymmetrically"}]}, "structure": {"cell": {"a": 6.931, "b": 7.542, "c": 7.749, "alpha": 80.22, "beta": 72.51, "gamma": 84.37}, "sites": [["Tl", "2i", 0.3914, 0.7667, 0.2017], ["Mn", "1a", 0, 0, 0], ["H", "2i", 0.1104, 0.3254, 0.7804], ["H", "2i", 0.1249, 0.1936, 0.6383], ["H", "2i", 0.2376, 0.4542, 0.034], ["H", "2i", 0.4433, 0.2376, 0.4175], ["P", "2i", 0.1697, 0.2292, 0.2579], ["P", "2i", 0.2489, 0.6884, 0.7466], ["O", "2i", 0.0527, 0.2183, 0.7626], ["O", "2i", 0.0695, 0.7377, 0.6504], ["O", "2i", 0.2016, 0.1063, 0.1163], ["O", "2i", 0.2256, 0.4958, 0.8409], ["O", "2i", 0.2538, 0.1624, 0.4156], ["O", "2i", 0.2465, 0.8245, 0.8682], ["O", "2i", 0.2539, 0.4181, 0.1631], ["O", "2i", 0.4344, 0.7036, 0.5722]], "relaxed_in": "r²SCAN+U (U = 1.7 eV on Mn)", "starting_structure": "a calculated one from the Materials Project"}, "ground_state": {"method": "r²SCAN+U", "program": "dft", "energy_above_hull_meV_per_atom": 0, "magnetic_order": "ferromagnetic", "kind_of_order_is_decided_in_this_method": false}, "notes_on_the_results": {"notes": ["The Born charges, as means over directions and each element's atoms, are 1.69 for Tl, 2.35 for Mn, 0.75 for H, 3.46 for P and −1.60 for O. A line's dipole needn't follow from the mean Born charges, since their principal values run from 0.25 to 2.16 for H and from −3.16 to −0.82 for O.", "A proton lies in a short hydrogen bond, which harmonic vibrations describe poorly.", "The remaining notes are on the crystal's structure and ground state.", "The magnetic order is undecided, since the lowest states are too close to rank with confidence."]}, "run_times": {"this_property": ["r²SCAN+U finite-difference Γ-point phonons with their ground state (31 atoms, 36 k-points, spin-polarised): 18 min on 16 vCPUs (AMD EPYC).", "r²SCAN+U single point with Berry-phase polarisation, 94 runs (31 atoms, 36 k-points, spin-polarised): 10 to 40 s each on 16 vCPUs, summing to 30 min.", "HSE06 single point (31 atoms, 8 k-points, spin-polarised): 19 s on 16 vCPUs (AMD EPYC).", "HSE06 DFPT permittivity and Born charges with their ground state (31 atoms, 8 k-points, further k-points of its own for the field's response, spin-polarised): 3.7 min on 32 vCPUs (AMD EPYC).", "Together these used 15 vCPU-hours."]}}